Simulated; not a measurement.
{"formula": "MnSn2", "space_group": "Fddd", "property": "relaxed structure and formation energy", "method": {"name": "r²SCAN", "program": "dft", "known_error": "On magnetic metals in our tests, it missed measured formation enthalpies by 0.08 eV per atom and volumes by 2% on average. Its competing phases and elements may have used any of our builds. Put on one zero, their energies agreed within 0.13 meV per atom in nine of ten, but about one magnetic run in fifty ended in another state."}, "notes": ["A learned potential took the relaxation's first steps, and DFT finished it. No distortion of lower symmetry was looked for, except any that an order of spins or orbitals brings, so the crystal may be unstable against one.", "The values with spin–orbit coupling rest on a further run, with no atom moved and the spins started along c. All the others leave it out.", "The hull is built from a list of measured and predicted phases of these elements, in the same method. Most of those were relaxed by a learned potential and then loosely by DFT, which in a few left the potential's cell as it was.", "In our tests the cohesive energies of 22 transition metals missed by 0.4 eV per atom on average, and a compound carries its elements' errors in proportion.", "The states at the Fermi level are averaged over about 0.1 eV.", "A label such as Sn1 counts that element's sites, in the structure's order.", "r²SCAN puts grey tin, the reference for Sn, about 0.1 eV per atom too far below white tin, the metal (against the real difference in Mehl et al., arXiv:2010.07168). So a metal's formation energy can be about 0.1 eV too high for each Sn atom, as our fit to measured intermetallics also finds, with a wide scatter. That changes its energy above the hull only where elemental Sn is a competing phase.", "r²SCAN can give a metal moments that are too large, or that the real one lacks, and can choose the wrong order.", "r²SCAN's large moments on Mn made several metals' volumes over 5% too large in our tests."], "values": {"formation_energy_eV_per_atom": 0.022, "energy_above_hull_meV_per_atom": 56, "cohesive_energy_eV_per_atom": 3.23, "band_gap_eV": 0.0, "states_at_fermi_level_per_eV_per_atom": 0.47, "unenhanced_sommerfeld_coefficient_mJ_per_K2_per_mol_of_atoms": 1.12, "density_g_per_cm3": 7.75, "volume_Å3_per_atom": 20.89, "magnetic_order": "antiferromagnetic", "kind_of_order_is_decided_in_this_method": true, "net_moment_μB_per_formula_unit": 0.0, "formation_energy_with_spin_orbit_eV_per_atom": 0.025, "band_gap_with_spin_orbit_eV": 0.0, "states_at_fermi_level_with_spin_orbit_per_eV_per_atom": 0.48, "dimensions_of_bonding": 3, "is_polar": false, "nearest_neighbours_Å": {"Mn–Sn": 2.79}, "neighbours": {"Mn": "8 Sn at 2.79 to 2.90 Å and 2 Mn at 2.80 Å", "Sn1": "4 Mn (2 at 2.79 and 2 at 2.86 Å) and 11 Sn at 3.21 to 3.60 Å", "Sn2": "4 Mn (2 at 2.89 and 2 at 2.90 Å) and 11 Sn at 3.08 to 3.60 Å"}, "lowest_mixture_of_other_formulas": [{"formula": "Mn3Sn2", "space_group": "Pnma", "share_of_atoms": 0.556, "formation_energy_eV_per_atom": -0.062, "structure_is_from": "the Materials Project"}, {"formula": "Sn", "share_of_atoms": 0.444}], "energy_above_that_mixture_meV_per_atom": 56}, "measured": ["Measured on MnSn2 (tetragonal, I4/mcm): formation enthalpy -27.4 kJ/mol (298 K).", "Measured on MnSn2 (I4/mcm): volume 19.94 Å³/atom (157 K, diffraction)."], "structure": {"origin_choice": 2, "cell": {"a": 5.565, "b": 9.705, "c": 18.567}, "sites": [["Mn", "16g", 0.125, 0.125, 0.2524], ["Sn", "16f", 0.125, 0.2903, 0.125], ["Sn", "16g", 0.125, 0.125, 0.5419]], "relaxed_in": "r²SCAN", "before_relaxation": {"source": "a calculated one from the Alexandria database", "space_group": "Fddd", "origin_choice": 2, "cell": {"a": 5.428, "b": 9.563, "c": 18.376}, "sites": [["Mn", "16g", 0.125, 0.125, 0.2523], ["Sn", "16f", 0.125, 0.2894, 0.125], ["Sn", "16g", 0.125, 0.125, 0.5413]]}}, "notes_on_the_results": {"notes": ["The formation energy is relative to antiferromagnetic δ-Mn (lower in r²SCAN than its usual form) and grey Sn.", "Another structure of this formula, a measured one (COD 2207460) in space group I4/mcm, lies 6 meV per atom below the crystal. That structure has a formation energy of 0.015 eV per atom and 21.1 Å³ per atom, and is listed with 6 atoms in its primitive cell. On its own mesh of k-points, that structure's gap is zero in r²SCAN.", "The relaxed crystal is itself among the listed phases, one built by analogy."]}, "run_times": {"relaxation_and_ground_state": ["The learned potential PET-OMat, first guess at the structure, which DFT may not use (12 atoms): 13 s on 4 vCPUs (AMD EPYC).", "r²SCAN single point (12 atoms, 48 k-points, spin-polarised): 18 s on 4 vCPUs (AMD EPYC).", "r²SCAN single point, 13 runs (spin-polarised): from 12 s (12 atoms, 160 k-points, light settings) to 27 s (24 atoms, 80 k-points, light settings) on 16 vCPUs (AMD EPYC), summing to 4.0 min.", "r²SCAN relaxation, 2 runs (12 atoms, spin-polarised): 32 s (160 k-points, 8 steps) and 35 s (375 k-points, 4 steps) on 16 vCPUs (AMD EPYC).", "r²SCAN relaxation (12 atoms, 160 k-points, spin-polarised, 5 steps): 25 s on 16 vCPUs (AMD EPYC).", "r²SCAN single point (12 atoms, 375 k-points, spin-polarised): 22 s on 16 vCPUs (AMD EPYC).", "r²SCAN single point with band energies (12 atoms, 375 k-points, bands at 332 k-points, spin-polarised): 48 s on 16 vCPUs (AMD EPYC).", "r²SCAN single point with density of states (12 atoms, 81 k-points, 648-point k-mesh for the density of states, spin-polarised): 25 s on 16 vCPUs (AMD EPYC).", "r²SCAN+SOC single point with density of states (12 atoms, 81 k-points, 648-point k-mesh for the density of states): 51 s on 16 vCPUs (AMD EPYC).", "Together these used 2.2 vCPU-hours."]}}